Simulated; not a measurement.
{"material": "amorphous SiO₂/largely crystalline HfO₂ with an oxide layer of 50% Ca and 50% Zr", "family": "dipole layers between amorphous silica and largely crystalline hafnia", "design": {"dopant": "Zr", "codopant": "Ca", "share": 50}, "added_cations_1e14_per_cm2": {"Ca": 3.63, "Zr": 3.63}, "method": "Learned potentials made this structure. NEP89 quenched the two films, and PET-MAD relaxed them, and then, with every mass set to 25 u, melted the middle of the stack at 5000 K, held it at 3200 K for 4.5 ps, cooled it to 1400 K in 9 ps and then to 100 K, and relaxed it. r²SCAN at 500 eV (PAW, Γ point, dipole correction) then relaxed it for up to 12 steps, towards 0.12 eV/Å. Atoms tagged 0 stayed where the potentials put them, and those tagged 2 moved as one body. The undoped stacks' and crystalline oxides' values were calculated beforehand in the DFT code, with the same PAW files. A threshold shift is the vacuum step of a blank, which is the same stack with a layer of HfO₂, less this stack's.", "check_against_measurements": "This method missed its check: for six elements, differences between mean shifts were 0.32 V off, where 0.25 was allowed and predicting no change gives 0.44. That supports a large change's direction, and not its size. The other quantities are unchecked. No measured shift was compared for Ca. No measured shift was compared for Zr.", "limits": "There is no silicon channel, gate metal or fixed charge, and the layer was put at the interface by hand. The potentials have no explicit long-range electrostatics. PET-MAD's energies favour large dipoles more than r²SCAN's do, so it probably exaggerates differences between layers. The slab's free faces can set its gap. The melt's height is fixed by an assumed volume for each oxide, which the added thickness mostly repeats.", "note": "This is one small glass. Its step scatters from glass to glass by 0.6 to 1.2 V, depending on the layer, so only the mean of many is a prediction. A state's shares are as the DFT code divides it among the atoms, and another division would give other shares.", "zero_of_the_shifts": "The blank only adds HfO₂ to HfO₂, which should shift nothing, yet its vacuum step lies 0.26 ± 0.05 V from that of the stack with no layer, for an unknown cause. So the zero of these shifts is unsure by about that much, and those from the blank were mostly more negative than the measured ones.", "threshold_shift_of_all_cells_V": {"mean": -0.482, "standard_error": 0.075, "cells": 127, "mean_from_the_stack_with_no_layer": -0.213}, "r2SCAN": {"vacuum_step_hafnia_less_silica_eV": -1.255, "slab_gap_eV": 3.894, "highest_filled_state_shares": {"O": 0.93, "Si": 0.03, "Hf": 0.0, "Zr": 0.01, "Ca": 0.02}, "lowest_empty_state_shares": {"O": 0.4, "Si": 0.0, "Hf": 0.55, "Zr": 0.05, "Ca": 0.0}, "threshold_shift_V": -0.034, "largest_force_left_eV_per_angstrom": 0.114, "dopants": {"Ca": {"effective_coordination_number": 4.66, "oxygen_bond_angstrom": 2.344, "share_of_its_oxygens_on_Si": 0.73, "share_of_its_oxygens_on_Hf": 0.13}, "Zr": {"effective_coordination_number": 4.95, "oxygen_bond_angstrom": 2.07, "share_of_its_oxygens_on_Si": 0.59, "share_of_its_oxygens_on_Hf": 0.35}}, "Si_O_Si_bridges": 39, "oxygens_on_one_Si": 18, "O_O_bonds": 0}, "structure_from_the_learned_potentials": {"cell_angstrom": [10.5, 10.5, 29.0], "elements": "O O O Si O Si Si Si Si O O O Si O O Si O O Si O Si O O Si O Si O Si O Si O O O O O Si O O Si O Si O O O O O O Si O O O O O O O Si O Si Si Si Si O Si O O O O O Si O O O O Hf O Hf Hf O O O O O O O O O Hf Hf O O O Hf O Hf O O O O Hf O Hf O O O Hf O Hf Hf O O O O Hf Hf Hf O Hf Hf O Hf O O O Hf Hf Hf O O O Hf O Hf O O O O O O O O Hf O O O O O Zr O O Zr O Ca Ca O O O Zr Ca O Ca O O Zr O", "tags": "10100111100101111100001100001000111111010101001000010001111010110101010022122122122221112121112222212211211121221221111211112212122111212111122211111111111111111111", "positions_angstrom": [[3.099, 5.574, 9.889], [8.64, 5.703, 7.709], [2.423, 9.925, 9.409], [5.654, 4.928, 6.9], [6.681, 10.021, 9.009], [6.202, 1.092, 9.321], [4.815, 4.179, 15.867], [4.223, 2.415, 13.332], [1.682, 4.832, 9.445], [6.353, 4.644, 8.346], [8.553, 8.902, 7.591], [9.462, 1.66, 15.073], [1.719, 0.686, 8.69], [3.557, 10.04, 17.869], [10.047, 1.376, 12.132], [2.221, 9.403, 10.929], [4.914, 0.788, 10.304], [0.749, 9.741, 11.469], [2.967, 1.622, 6.121], [2.766, 3.223, 5.81], [8.082, 9.222, 9.088], [2.188, 3.916, 8.179], [8.175, 7.773, 9.849], [1.274, 8.36, 14.952], [8.873, 7.211, 5.562], [7.969, 4.474, 8.556], [9.904, 9.843, 5.55], [2.728, 4.519, 6.764], [0.936, 4.353, 10.75], [0.227, 0.651, 6.091], [0.451, 7.987, 6.932], [4.494, 1.259, 5.628], [5.184, 1.098, 12.925], [9.146, 10.223, 9.944], [8.218, 4.911, 10.119], [3.291, 7.15, 9.595], [0.885, 1.359, 9.934], [6.748, 6.556, 11.531], [8.563, 2.838, 6.168], [2.108, 7.514, 13.8], [8.208, 5.837, 6.139], [7.111, 2.171, 10.054], [2.876, 1.287, 7.715], [3.397, 9.896, 11.9], [8.455, 3.114, 7.782], [5.592, 3.574, 6.034], [10.393, 7.882, 15.508], [9.53, 8.482, 6.378], [0.432, 0.506, 7.707], [6.58, 5.996, 6.091], [1.726, 0.815, 5.429], [2.266, 7.785, 10.74], [4.114, 5.325, 7.025], [0.811, 6.047, 8.718], [7.326, 1.817, 5.753], [8.254, 6.491, 10.85], [5.933, 9.248, 11.766], [4.902, 0.034, 11.734], [5.526, 7.668, 11.576], [1.43, 6.865, 7.466], [6.374, 9.797, 16.133], [1.761, 5.754, 6.315], [10.317, 0.451, 10.825], [6.423, 4.362, 16.007], [8.563, 4.352, 5.483], [2.73, 1.792, 13.345], [5.712, 1.647, 7.867], [4.766, 7.582, 10.095], [5.797, 2.002, 6.296], [9.46, 6.291, 11.85], [2.737, 7.598, 8.096], [9.898, 2.016, 5.787], [7.975, 3.018, 21.758], [9.449, 10.017, 23.142], [4.037, 4.746, 19.785], [9.45, 3.017, 23.142], [1.611, 8.266, 22.039], [6.573, 8.268, 19.858], [0.244, 4.765, 23.51], [2.724, 6.516, 21.754], [9.593, 2.155, 17.743], [5.445, 6.518, 21.56], [8.303, 1.268, 23.571], [3.052, 4.767, 23.568], [7.973, 6.52, 21.758], [8.957, 6.531, 17.832], [5.308, 3.124, 19.406], [2.519, 8.253, 18.185], [0.244, 8.267, 23.513], [2.528, 8.265, 16.054], [5.444, 10.017, 21.561], [4.954, 10.17, 19.412], [1.546, 1.55, 15.985], [10.332, 6.385, 19.396], [0.198, 3.016, 21.554], [5.492, 1.266, 23.517], [2.726, 3.017, 21.754], [8.304, 8.269, 23.571], [4.198, 3.016, 23.144], [1.317, 1.226, 19.732], [6.862, 1.268, 22.046], [3.051, 1.268, 23.568], [3.99, 1.586, 19.139], [0.546, 3.437, 14.121], [6.863, 4.768, 22.044], [6.248, 10.075, 17.832], [5.197, 6.592, 19.455], [10.369, 9.922, 19.505], [0.195, 10.016, 21.555], [6.88, 2.928, 18.074], [0.196, 6.517, 21.556], [8.305, 4.77, 23.57], [7.813, 8.141, 18.196], [6.86, 8.268, 22.048], [1.614, 4.765, 22.039], [3.753, 6.59, 17.975], [2.636, 4.917, 18.368], [2.256, 1.081, 17.84], [6.587, 4.856, 19.795], [4.195, 10.016, 23.145], [9.305, 8.161, 19.695], [4.032, 8.367, 19.671], [1.28, 4.732, 19.955], [7.682, 4.9, 17.772], [1.612, 1.267, 22.038], [9.449, 6.517, 23.142], [8.877, 9.971, 18.043], [5.493, 4.766, 23.515], [9.279, 4.536, 19.218], [4.196, 6.516, 23.145], [5.448, 3.016, 21.56], [7.9, 1.198, 18.451], [6.442, 6.56, 17.846], [9.205, 1.231, 19.976], [3.051, 8.267, 23.566], [1.325, 8.311, 19.888], [0.244, 1.268, 23.51], [6.446, 1.225, 19.936], [1.265, 6.438, 18.008], [1.039, 9.922, 17.838], [10.485, 2.925, 19.452], [2.723, 10.017, 21.755], [7.972, 10.018, 21.758], [5.492, 8.267, 23.52], [4.66, 7.253, 12.858], [7.582, 8.71, 16.191], [4.018, 7.455, 14.737], [4.146, 5.549, 15.311], [1.408, 3.291, 17.851], [0.093, 3.107, 16.071], [4.177, 3.801, 17.346], [9.687, 3.677, 12.114], [9.517, 9.89, 15.819], [6.96, 0.771, 15.716], [0.988, 9.901, 14.412], [5.144, 9.055, 15.4], [0.93, 1.334, 13.844], [1.17, 6.277, 12.153], [4.421, 3.618, 12.345], [6.313, 3.778, 11.395], [7.672, 3.324, 13.255], [4.729, 2.863, 14.868], [7.576, 2.742, 15.047], [8.818, 4.098, 16.16]]}, "structure_after_r2SCAN": {"cell_angstrom": [10.5, 10.5, 29.0], "elements": "O O O Si O Si Si Si Si O O O Si O O Si O O Si O Si O O Si O Si O Si O Si O O O O O Si O O Si O Si O O O O O O Si O O O O O O O Si O Si Si Si Si O Si O O O O O Si O O O O Hf O Hf Hf O O O O O O O O O Hf Hf O O O Hf O Hf O O O O Hf O Hf O O O Hf O Hf Hf O O O O Hf Hf Hf O Hf Hf O Hf O O O Hf Hf Hf O O O Hf O Hf O O O O O O O O Hf O O O O O Zr O O Zr O Ca Ca O O O Zr Ca O Ca O O Zr O", "tags": "10100111100101111100001100001000111111010101001000010001111010110101010022122122122221112121112222212211211121221221111211112212122111212111122211111111111111111111", "positions_angstrom": [[3.041, 5.554, 9.923], [8.64, 5.703, 7.709], [2.344, 9.893, 9.408], [5.654, 4.928, 6.9], [6.681, 10.021, 9.009], [6.165, 1.071, 9.321], [4.096, 4.37, 15.506], [3.864, 2.442, 13.034], [1.631, 4.801, 9.439], [6.353, 4.644, 8.346], [8.553, 8.902, 7.591], [8.761, 1.936, 14.664], [1.719, 0.686, 8.69], [2.765, 10.214, 17.504], [9.786, 1.471, 11.923], [2.077, 9.353, 10.92], [4.838, 0.734, 10.243], [0.634, 9.825, 11.429], [2.967, 1.622, 6.121], [2.766, 3.223, 5.81], [8.082, 9.222, 9.088], [2.188, 3.916, 8.179], [8.136, 7.796, 9.878], [0.65, 8.549, 14.553], [8.873, 7.211, 5.562], [7.969, 4.474, 8.556], [9.904, 9.843, 5.55], [2.728, 4.519, 6.764], [0.778, 4.289, 10.66], [0.227, 0.651, 6.091], [0.451, 7.987, 6.932], [4.494, 1.259, 5.628], [4.927, 1.167, 12.83], [9.126, 10.256, 9.842], [8.102, 4.954, 10.114], [3.178, 7.144, 9.624], [0.884, 1.408, 9.898], [6.609, 6.614, 11.521], [8.563, 2.838, 6.168], [1.636, 7.779, 13.445], [8.208, 5.837, 6.139], [7.008, 2.196, 10.072], [2.876, 1.287, 7.715], [3.281, 9.838, 11.865], [8.455, 3.114, 7.782], [5.592, 3.574, 6.034], [9.733, 8.014, 14.942], [9.53, 8.482, 6.378], [0.432, 0.506, 7.707], [6.58, 5.996, 6.091], [1.726, 0.815, 5.429], [2.089, 7.738, 10.722], [4.114, 5.325, 7.025], [0.811, 6.047, 8.718], [7.326, 1.817, 5.753], [8.134, 6.524, 10.884], [5.818, 9.27, 11.823], [4.753, 0.021, 11.689], [5.372, 7.701, 11.597], [1.43, 6.865, 7.466], [5.65, 10.027, 15.752], [1.761, 5.754, 6.315], [10.254, 0.518, 10.715], [5.676, 4.718, 15.629], [8.563, 4.352, 5.483], [2.398, 1.78, 13.07], [5.712, 1.647, 7.867], [4.642, 7.623, 10.114], [5.797, 2.002, 6.296], [9.325, 6.253, 11.875], [2.737, 7.598, 8.096], [9.898, 2.016, 5.787], [7.075, 3.214, 21.335], [8.549, 10.214, 22.72], [3.191, 4.93, 19.366], [8.551, 3.214, 22.72], [0.712, 8.463, 21.617], [5.694, 8.505, 19.444], [-0.655, 4.962, 23.087], [1.825, 6.713, 21.332], [8.781, 2.362, 17.312], [4.546, 6.715, 21.138], [7.404, 1.465, 23.148], [2.153, 4.964, 23.146], [7.073, 6.717, 21.336], [8.15, 6.769, 17.41], [4.487, 3.308, 18.961], [1.692, 8.439, 17.813], [-0.656, 8.464, 23.09], [1.815, 8.409, 15.73], [4.545, 10.214, 21.139], [4.153, 10.313, 19.016], [0.892, 1.783, 15.664], [9.505, 6.612, 18.979], [-0.702, 3.213, 21.132], [4.593, 1.463, 23.095], [1.827, 3.214, 21.332], [7.404, 8.466, 23.149], [3.299, 3.212, 22.722], [0.46, 1.426, 19.349], [5.962, 1.465, 21.624], [2.152, 1.464, 23.145], [3.163, 1.774, 18.757], [0.097, 3.654, 13.803], [5.964, 4.965, 21.622], [5.463, 10.203, 17.436], [4.354, 6.777, 19.036], [9.514, 10.137, 19.075], [-0.704, 10.212, 21.133], [6.078, 3.15, 17.633], [-0.704, 6.714, 21.133], [7.405, 4.966, 23.147], [6.987, 8.368, 17.794], [5.96, 8.465, 21.625], [0.714, 4.962, 21.617], [2.949, 6.768, 17.539], [1.806, 5.105, 17.958], [1.482, 1.265, 17.524], [5.733, 5.057, 19.361], [3.296, 10.213, 22.723], [8.43, 8.384, 19.293], [3.167, 8.526, 19.292], [0.429, 4.944, 19.534], [6.883, 5.144, 17.368], [0.713, 1.464, 21.616], [8.549, 6.714, 22.72], [8.091, 10.171, 17.576], [4.594, 4.963, 23.092], [8.441, 4.756, 18.809], [3.297, 6.712, 22.722], [4.548, 3.213, 21.138], [7.065, 1.391, 17.958], [5.623, 6.8, 17.445], [8.345, 1.432, 19.52], [2.151, 8.464, 23.144], [0.435, 8.48, 19.476], [-0.656, 1.465, 23.088], [5.614, 1.414, 19.483], [0.451, 6.635, 17.599], [0.25, 10.112, 17.449], [9.618, 3.129, 19.032], [1.824, 10.214, 21.332], [7.073, 10.215, 21.336], [4.592, 8.464, 23.097], [4.41, 7.268, 12.807], [6.815, 8.897, 15.748], [3.409, 7.626, 14.508], [3.256, 5.616, 14.893], [0.59, 3.484, 17.469], [-0.677, 3.327, 15.678], [3.424, 3.962, 16.959], [9.191, 3.679, 11.872], [8.785, 10.029, 15.314], [6.319, 1.009, 15.506], [0.406, 10.117, 14.156], [4.379, 9.371, 15.022], [0.579, 1.542, 13.627], [1.01, 5.952, 12.239], [4.017, 3.587, 11.979], [5.858, 3.951, 10.982], [7.076, 3.563, 12.916], [4.28, 3.009, 14.556], [6.836, 3.002, 14.686], [8.08, 4.342, 15.767]]}, "run_times": ["melt and quench of 2 cells with the learned potential PET-MAD, 64 runs (164 atoms): 1,963 to 5,732 s each on 4 vCPUs (AMD EPYC, Intel Xeon).", "r²SCAN relaxation, 127 runs (164 atoms): 104 to 916 s each on 16 vCPUs (AMD EPYC, Intel Xeon).", "HSE06 single point, 4 runs (164 atoms): 477 to 692 s each on 16 vCPUs (AMD EPYC, Intel Xeon)."]}